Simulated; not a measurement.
{"formula": "ScCo2RhC", "space_group": "P4/mmm", "property": "orbital make-up of the electronic states", "method": {"name": "r²SCAN, with Löwdin's projections of the states", "program": "our DFT code", "known_error": "In our tests on 61 crystals, our DFT code and VASP agreed within 0.05 eV on a centre and 1 point on a share nine times in ten, but another choice of orbitals often changes a share by 10 to 60% of itself, and typically moves a centre by 0.1 eV, or by 0.3 for an early metal's d and 0.7 for a metal's p."}, "notes": ["Our DFT code projects the states on free atoms' orbitals, made orthogonal by Löwdin's method, and our own script averages over energy, so counts and shares are approximate.", "A shell's centre is the mean energy of the middle 80% of its filled states, over all its element's atoms, and its marks are the means around their 10% and 90% points. Its count includes its share of the bonds, so a formally empty shell has one too.", "Energies are from the Fermi level, and states are counted down to −12 eV, or −17 for Sc 3d and C 2p. A shell may have gaps between its marks, so its centre is a mean and needn't be a level. Weight in a distant band can pull a mark far out, and the centre too.", "Densities of states are of both spins, and are converged to about 5%, except beside narrow peaks and in dips. Those at the Fermi level are averaged over about 0.1 eV, so beside a steep edge they take in its tail.", "The rest of the states lies in shells that aren't named, such as most elements' outer s, or in no orbital, as between the atoms. Most metals' empty p shells aren't projected on, so their neighbours' counts and shares take in part of that weight.", "The d shell of Sc is wide enough to take in part of the neighbours' states, so its weight in the filled states and at the Fermi level can be too high.", "The remaining notes are on the crystal's structure and ground state.", "r²SCAN puts the magnetic metals Cr, Fe and Co too low in energy beside many of their compounds, so one that has been made can seem unstable, most of all where that element is among its competing phases.", "r²SCAN can give a metal moments that are too large, or that the real one lacks, and can choose the wrong order."], "structure": {"cell": {"a": 3.823, "c": 4.125}, "sites": [["Sc", "1a", 0, 0, 0], ["Co", "2e", 0, 0.5, 0.5], ["Rh", "1c", 0.5, 0.5, 0], ["C", "1d", 0.5, 0.5, 0.5]], "relaxed_in": "r²SCAN", "starting_structure": "a calculated one from the Alexandria database"}, "values": {"filled_shells": {"Sc 3d": {"electrons_per_atom": 1.8, "centre_eV": -2.65, "lower_mark_eV": -5.0, "upper_mark_eV": -0.9}, "Co 3d": {"electrons_per_atom": 7.7, "centre_eV": -2.28, "lower_mark_eV": -4.5, "upper_mark_eV": -0.7}, "Rh 4d": {"electrons_per_atom": 8.1, "centre_eV": -3.13, "lower_mark_eV": -5.6, "upper_mark_eV": -1.1}, "C 2p": {"electrons_per_atom": 3.5, "centre_eV": -5.58, "lower_mark_eV": -7.2, "upper_mark_eV": -2.3}}, "states_at_the_fermi_level_per_eV_per_atom": 0.19, "mean_states_per_eV_per_atom_in_ranges_from_the_fermi_level": {"−1.5 to 0 eV": 1.01, "−0.3 to 0 eV": 0.52, "0 to 0.3 eV": 0.2, "0 to 1.5 eV": 0.57}, "shares_at_the_fermi_level_percent": {"Co 3d": 64, "Rh 4d": 16, "C 2p": 4, "Sc 3d": 3, "the rest": 13}, "states_at_the_fermi_level_per_eV_per_atom_of_its_element": {"Sc 3d": 0.024, "Co 3d": 0.31, "Rh 4d": 0.16, "C 2p": 0.042}}, "ground_state": {"method": "r²SCAN", "program": "our DFT code", "energy_above_hull_meV_per_atom": 150, "magnetic_order": "antiferromagnetic"}, "notes_on_the_results": {"notes": ["Within 1.5 eV of the Fermi level the density of states, per eV and atom and averaged over about 0.1 eV, is highest (1.95) at −1.15 eV. It stays above half of that from −1.48 to −0.88 eV. Within 1.5 eV of the Fermi level it is lowest (0.16) at +0.10 eV."]}, "run_times": {"this_property": ["Our DFT code, r²SCAN single point with density of states (5 atoms, 9×9×9 k-mesh, 4,624-point k-mesh for the density of states, spin-polarised): 37 s on 16 vCPUs (AMD EPYC)."]}}